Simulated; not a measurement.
{"formula": "Ca2NiIn3", "space_group": "Pmm2", "property": "Bader charges", "method": {"name": "r²SCAN, with Bader's analysis of the density", "program": "our DFT code", "known_error": "In our tests on over 100 crystals, our DFT code's and VASP's mean charges of an element differed by 0.01 e in the median, and by about 0.3 e at most, in perchlorates, where our DFT code's match a calculation with all the electrons."}, "notes": ["Sites are numbered by element in the order of the structure's list, and are given only where an element's atoms differ by 0.05 e or more.", "A Bader charge is not an oxidation state: in a salt it's usually smaller, and in an alloy it also counts how the atoms share the space.", "Our own script averages the atoms' charges, and gives any maximum of the density on a bond between two like atoms of a non-metal or metalloid to those atoms.", "Electrons between the atoms, as in an electride, count as an atom's unless the density has a maximum there."], "values": {"mean_charges_e": {"Ca": 1.36, "Ni": -0.78, "In": -0.64}, "charges_of_unlike_sites_e": {"In1": -0.59, "In2": -0.65, "In3": -0.69}, "mean_basin_volumes_Å3": {"Ca": 14.8, "Ni": 23.2, "In": 31.5}}, "structure": {"cell": {"a": 3.761, "b": 4.701, "c": 8.338}, "sites": [["Ca", "1a", 0, 0, 0], ["Ca", "1b", 0, 0.5, 0.4534], ["Ni", "1c", 0.5, 0, 0.2966], ["In", "1c", 0.5, 0, 0.6091], ["In", "1d", 0.5, 0.5, 0.1545], ["In", "1d", 0.5, 0.5, 0.805]], "relaxed_in": "r²SCAN", "starting_structure": "a calculated one from the Alexandria database"}, "ground_state": {"method": "r²SCAN", "program": "our DFT code", "energy_above_hull_meV_per_atom": 101, "magnetic_order": "none"}, "run_times": {"this_property": ["Our DFT code, r²SCAN single point with Bader charges (6 atoms, 594 k-points): 67 s on 4 vCPUs (Intel Xeon)."]}}